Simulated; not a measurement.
{"material": "La₃In on diamond(110)", "family": "contacts to diamond", "design": {"semiconductor": "diamond", "face": "(110)", "contact": "La3In", "termination": null}, "name": "La₃In on diamond(110)", "semiconductor": "diamond", "semiconductor_face": "(110)", "contact": "La3In", "contact_structure": "relaxed from COD 1538828", "contact_space_group": "Pm-3m", "spin": "none, so any magnetic order is left out", "terminating_element": null, "segregated_element": null, "method": "Periodic cells of alternating semiconductor and contact, each with two interfaces and its own orientation of the contact, which takes the strain. The learned potential PET-MAD chose each cell's endings and arrangement. Our DFT code then relaxed all but the semiconductor's middle in r²SCAN (PAW, 480 eV). A barrier joins r²SCAN's Fermi level to the bulk's HSE06 band edges through the electrostatic potential in that middle, with spin–orbit coupling in the valence edge. It and the interface energy are means of the cell's two interfaces. The interface energy is against the bulk semiconductor and the strained contact, whose strain energy is the learned potential's, at the chemical potentials given, which are in the middle of any range that is left free, and against the pure element for any added atoms. That with no reservoir has each cell at the potentials that favour it least, of those that the two crystals allow. A relaxation has settled once its forces are under 0.12 eV/Å and the next step promises under 0.03 eV, or once they are under 0.35 eV/Å and two steps have gained under 0.03 eV.", "check_against_measurements": {"summary": "This method failed its comparison with measurements on such contacts. Against published hole barriers of 38 contacts on bare or terminated diamond, it was 0.62 eV off (root mean square), and 0.31 eV too high on average. The difference between two contacts or terminations was 0.66 eV off, which ties with the 0.67 eV of predicting none. Compounds and interface energies are unchecked. That comparison came before terminated faces were made to keep their order, and a rerun of most of those cases was no better. The calculated gap is 5.30 eV, against a measured 5.47 (as quoted by Baumann and Nemanich, Journal of Applied Physics 83, 2072, 1998). So these values are this method's, and aren't known to be a real contact's.", "properties": {}}, "notes": ["with one cell, the barrier is that of the arrangement found, and another search could give a different one", "every interface is clean and at 0 K; the search lets the outer 3 to 4 Å of each crystal mix, which for a reactive metal can take up most or all of the contact, as that may be only 11 Å thick", "the search is short and can miss the lowest arrangement, and the barriers have no image lowering or band bending", "the k-mesh is shifted to leave out the zone's centre, so states at a band's very edge aren't sampled; a negative barrier means that the Fermi level lies in the band, and its size is rough", "VASP supplied the band edges' small steps from the k-mesh to the true extrema, and the spin–orbit shift"], "electron_barrier_eV": 4.03, "hole_barrier_eV": 1.26, "hse06_band_gap_eV": 5.3, "interface_energy_J_per_m2": 3.34, "interface_energy_with_no_reservoir_J_per_m2": 3.34, "values_are": "means over the cells", "cells_without_a_result": 0, "barrier_standard_error_eV": 0.14, "barrier_standard_error_is": "from the 0.14 eV by which such a contact's cells usually scatter", "chemical_potentials_against_the_elements_eV": {"C": 0.0, "La": -0.26, "In": -0.79}, "cells": [{"contact_face": "(110)", "contact_strains_percent": [-0.8, -0.8], "area_angstrom2": 35.9, "formula": "C104In4La12", "electron_barrier_eV": 4.03, "hole_barrier_eV": 1.26, "interface_energy_J_per_m2": 3.34, "k_mesh": [6, 4, 1], "largest_force_eV_per_angstrom": 0.194, "relaxation_settled": true, "thickest_mixed_layer_angstrom": 0.0, "contact_atoms": 16, "contact_atoms_over_3.6_angstrom_from_the_semiconductors": 12, "structure_from_the_learned_potential": {"lattice_angstrom": [[5.035, 0.0, 0.0], [0.0, 7.121, 0.0], [-2.549, -0.032, 33.292]], "species": ["In", "La", "La", "C", "C", "C", "C", "C", "C", "C", "C", "C", "C", "C", "C", "C", "C", "C", "C", "C", "C", "C", "C", "C", "C", "C", "C", "C", "C", "C", "C", "C", "C", "C", "C", "C", "C", "C", "C", "C", "C", "C", "C", "C", "C", "C", "C", "C", "C", "C", "C", "C", "C", "C", "C", "C", "C", "C", "C", "C", "C", "C", "C", "C", "C", "C", "C", "C", "C", "C", "C", "C", "C", "C", "C", "C", "C", "C", "C", "C", "C", "C", "C", "C", "C", "C", "C", "C", "C", "C", "C", "C", "C", "C", "C", "C", "C", "C", "C", "C", "C", "C", "C", "C", "C", "C", "C", "La", "La", "In", "La", "La", "In", "La", "La", "La", "In", "La", "La", "La"], "cartesian_positions_angstrom": [[2.504, 5.832, -12.305], [2.492, 2.259, -10.102], [5.02, 5.787, -10.02], [1.277, 0.85, -8.187], [3.772, 0.851, -8.18], [3.785, 4.381, -8.168], [1.253, 4.382, -8.16], [0.004, 3.616, -8.124], [2.526, 0.083, -8.114], [5.045, 0.072, -8.1], [2.519, 3.596, -8.104], [2.519, 6.196, -6.966], [0.004, 2.634, -6.963], [1.256, 5.362, -6.933], [3.781, 5.358, -6.938], [1.267, 1.794, -6.935], [3.775, 1.798, -6.926], [-0.001, 6.224, -6.922], [2.523, 2.658, -6.91], [0.005, 3.561, -5.679], [3.78, 4.446, -5.674], [1.262, 0.889, -5.674], [2.524, 0.002, -5.675], [1.261, 4.453, -5.668], [3.782, 0.89, -5.67], [0.003, 0.0, -5.66], [2.518, 3.561, -5.66], [2.515, 6.222, -4.414], [-0.002, 2.67, -4.412], [3.778, 5.338, -4.409], [1.258, 1.786, -4.408], [5.041, 6.226, -4.407], [3.781, 1.781, -4.405], [2.524, 2.671, -4.398], [1.26, 5.336, -4.402], [0.0, 0.0, -3.147], [3.777, 4.451, -3.147], [0.0, 3.561, -3.147], [3.777, 0.89, -3.147], [2.518, 0.0, -3.147], [1.259, 4.451, -3.147], [2.518, 3.561, -3.147], [1.259, 0.89, -3.147], [1.259, 1.78, -1.888], [0.0, 6.231, -1.888], [1.259, 5.341, -1.888], [0.0, 2.67, -1.888], [3.777, 1.78, -1.888], [2.518, 6.231, -1.888], [3.777, 5.341, -1.888], [2.518, 2.67, -1.888], [2.518, 3.561, -0.629], [1.259, 0.89, -0.629], [2.518, 0.0, -0.629], [1.259, 4.451, -0.629], [0.0, 3.561, -0.629], [3.777, 0.89, -0.629], [0.0, 0.0, -0.629], [3.777, 4.451, -0.629], [3.777, 5.341, 0.629], [2.518, 2.67, 0.629], [3.777, 1.78, 0.629], [2.518, 6.231, 0.629], [1.259, 5.341, 0.629], [0.0, 2.67, 0.629], [1.259, 1.78, 0.629], [0.0, 6.231, 0.629], [0.0, 0.0, 1.888], [3.777, 4.451, 1.888], [0.0, 3.561, 1.888], [3.777, 0.89, 1.888], [2.518, 0.0, 1.888], [1.259, 4.451, 1.888], [2.518, 3.561, 1.888], [1.259, 0.89, 1.888], [1.259, 1.78, 3.147], [0.0, 6.231, 3.147], [1.259, 5.341, 3.147], [0.0, 2.67, 3.147], [3.777, 1.78, 3.147], [2.518, 6.231, 3.147], [3.777, 5.341, 3.147], [2.518, 2.67, 3.147], [2.512, 3.552, 4.38], [5.035, 7.122, 4.392], [5.033, 3.561, 4.407], [3.774, 0.887, 4.411], [1.258, 4.447, 4.411], [2.514, 0.002, 4.414], [1.256, 0.894, 4.406], [3.77, 4.448, 4.402], [-0.001, 6.222, 5.646], [2.51, 2.664, 5.652], [1.246, 5.359, 5.666], [3.78, 5.366, 5.664], [1.254, 1.798, 5.68], [3.769, 1.799, 5.678], [2.511, 6.196, 5.699], [5.032, 2.644, 5.698], [2.512, 3.645, 6.832], [-0.003, 0.04, 6.844], [5.029, 3.642, 6.859], [2.514, 0.053, 6.874], [3.768, 0.818, 6.894], [1.26, 0.82, 6.899], [1.238, 4.416, 6.912], [3.784, 4.422, 6.916], [2.494, 2.212, 8.748], [-0.028, 5.791, 8.828], [-0.023, 2.239, 11.041], [2.496, 4.139, 12.332], [2.49, 0.274, 12.128], [-0.024, 5.779, 14.146], [-0.025, 2.168, 14.384], [2.491, 0.513, 15.925], [2.501, 4.071, 16.103], [-0.029, 2.231, 17.889], [-0.037, 5.753, 17.656], [2.471, 3.841, 19.906], [2.489, 0.608, 19.713]]}, "structure_relaxed_in_r2scan": {"lattice_angstrom": [[5.035, 0.0, 0.0], [0.0, 7.121, 0.0], [-2.539, -0.133, 33.3]], "species": ["In", "La", "La", "C", "C", "C", "C", "C", "C", "C", "C", "C", "C", "C", "C", "C", "C", "C", "C", "C", "C", "C", "C", "C", "C", "C", "C", "C", "C", "C", "C", "C", "C", "C", "C", "C", "C", "C", "C", "C", "C", "C", "C", "C", "C", "C", "C", "C", "C", "C", "C", "C", "C", "C", "C", "C", "C", "C", "C", "C", "C", "C", "C", "C", "C", "C", "C", "C", "C", "C", "C", "C", "C", "C", "C", "C", "C", "C", "C", "C", "C", "C", "C", "C", "C", "C", "C", "C", "C", "C", "C", "C", "C", "C", "C", "C", "C", "C", "C", "C", "C", "C", "C", "C", "C", "C", "C", "La", "La", "In", "La", "La", "In", "La", "La", "La", "In", "La", "La", "La"], "cartesian_positions_angstrom": [[2.516, 5.885, -12.263], [2.512, 2.306, -10.103], [5.032, 5.82, -9.951], [1.275, 0.85, -8.163], [3.759, 0.852, -8.163], [3.782, 4.368, -8.136], [1.249, 4.367, -8.136], [-0.002, 3.644, -8.064], [2.518, 0.111, -8.064], [5.034, 0.082, -8.07], [2.516, 3.577, -8.085], [2.519, 6.203, -6.968], [0.002, 2.635, -6.954], [1.262, 5.362, -6.948], [3.777, 5.364, -6.95], [1.264, 1.803, -6.931], [3.774, 1.806, -6.931], [0.002, 6.236, -6.915], [2.519, 2.666, -6.898], [0.002, 3.571, -5.67], [3.779, 4.451, -5.673], [1.261, 0.89, -5.668], [2.521, 0.011, -5.67], [1.259, 4.454, -5.667], [3.779, 0.892, -5.668], [0.002, 0.002, -5.65], [2.518, 3.567, -5.649], [2.518, 6.23, -4.414], [0.001, 2.67, -4.412], [3.776, 5.342, -4.41], [1.259, 1.783, -4.405], [5.034, 6.232, -4.402], [3.776, 1.786, -4.404], [2.516, 2.674, -4.403], [1.258, 5.345, -4.406], [0.0, 0.0, -3.147], [3.777, 4.451, -3.147], [0.0, 3.561, -3.147], [3.777, 0.89, -3.147], [2.518, 0.0, -3.147], [1.259, 4.451, -3.147], [2.518, 3.561, -3.147], [1.259, 0.89, -3.147], [1.259, 1.78, -1.888], [0.0, 6.231, -1.888], [1.259, 5.341, -1.888], [0.0, 2.67, -1.888], [3.777, 1.78, -1.888], [2.518, 6.231, -1.888], [3.777, 5.341, -1.888], [2.518, 2.67, -1.888], [2.518, 3.561, -0.629], [1.259, 0.89, -0.629], [2.518, 0.0, -0.629], [1.259, 4.451, -0.629], [0.0, 3.561, -0.629], [3.777, 0.89, -0.629], [0.0, 0.0, -0.629], [3.777, 4.451, -0.629], [3.777, 5.341, 0.629], [2.518, 2.67, 0.629], [3.777, 1.78, 0.629], [2.518, 6.231, 0.629], [1.259, 5.341, 0.629], [0.0, 2.67, 0.629], [1.259, 1.78, 0.629], [0.0, 6.231, 0.629], [0.0, 0.0, 1.888], [3.777, 4.451, 1.888], [0.0, 3.561, 1.888], [3.777, 0.89, 1.888], [2.518, 0.0, 1.888], [1.259, 4.451, 1.888], [2.518, 3.561, 1.888], [1.259, 0.89, 1.888], [1.259, 1.78, 3.147], [0.0, 6.231, 3.147], [1.259, 5.341, 3.147], [0.0, 2.67, 3.147], [3.777, 1.78, 3.147], [2.518, 6.231, 3.147], [3.777, 5.341, 3.147], [2.518, 2.67, 3.147], [2.518, 3.558, 4.394], [5.035, 7.119, 4.392], [5.034, 3.566, 4.411], [3.778, 0.887, 4.41], [1.259, 4.446, 4.41], [2.517, 0.006, 4.411], [1.257, 0.887, 4.41], [3.775, 4.449, 4.411], [0.003, 6.224, 5.644], [2.522, 2.673, 5.662], [1.256, 5.36, 5.673], [3.784, 5.362, 5.674], [1.262, 1.799, 5.688], [3.783, 1.8, 5.689], [2.52, 6.19, 5.696], [5.04, 2.641, 5.71], [2.522, 3.644, 6.813], [0.004, 0.015, 6.833], [5.039, 3.669, 6.811], [2.522, 0.083, 6.802], [3.772, 0.804, 6.876], [1.272, 0.804, 6.875], [1.247, 4.409, 6.906], [3.796, 4.41, 6.906], [2.512, 2.254, 8.688], [-0.008, 5.839, 8.847], [-0.01, 2.255, 11.006], [2.503, 4.155, 12.353], [2.503, 0.311, 12.048], [-0.018, 5.86, 14.179], [-0.018, 2.255, 14.288], [2.496, 0.672, 15.9], [2.499, 4.233, 16.132], [-0.022, 2.28, 17.854], [-0.024, 5.81, 17.744], [2.495, 3.823, 19.968], [2.496, 0.54, 19.68]]}}], "run_times": ["structure search with the learned potential PET-MAD (120 atoms): 832 s on 16 vCPUs (AMD EPYC).", "r²SCAN relaxation in our DFT code (120 atoms): 156 s on 16 vCPUs (AMD EPYC).", "r²SCAN single point in our DFT code (120 atoms): 109 s on 16 vCPUs (AMD EPYC)."]}